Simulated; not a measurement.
{"material": "ZrIr₃ on GaAs(110)", "family": "metallic compounds on III–V and II–VI semiconductors", "design": {"semiconductor": "GaAs", "face": "(110)", "contact": "ZrIr3"}, "name": "ZrIr₃ on GaAs(110)", "semiconductor": "GaAs", "semiconductor_face": "(110)", "contact": "ZrIr3", "contact_structure": "relaxed from COD 1523584", "contact_space_group": "Pm-3m", "spin": "none, so any magnetic order is left out", "terminating_element": null, "segregated_element": null, "method": "Periodic cells of alternating semiconductor and contact, each with two interfaces and its own orientation of the contact, which takes the strain. The learned potential PET-MAD chose each cell's endings and arrangement. Our DFT code then relaxed all but the semiconductor's middle in r²SCAN (PAW, 480 eV). A barrier joins r²SCAN's Fermi level to the bulk's HSE06 band edges through the electrostatic potential in that middle, with spin–orbit coupling in the valence edge. It and the interface energy are means of the cell's two interfaces. The interface energy is against the bulk semiconductor and the strained contact, whose strain energy is the learned potential's, at the chemical potentials given, which are in the middle of any range that is left free, and against the pure element for any added atoms. That with no reservoir has each cell at the potentials that favour it least, of those that the two crystals allow. A relaxation has settled once its forces are under 0.12 eV/Å and the next step promises under 0.03 eV, or once they are under 0.35 eV/Å and two steps have gained under 0.03 eV.", "check_against_measurements": {"summary": "This method failed its comparison with measurements on such contacts. Against 47 published barriers of cleanly laid contacts on III–V crystals, nearly all pure metals and two on an antimony-covered face, it was 0.30 eV off (root mean square), and 0.19 eV too low on average. The difference between two contacts on one crystal was 0.22 eV off, which is worse than the 0.17 eV of predicting none, though the difference between two semiconductors under one metal did beat that. These compounds, the ordered alloys and interface energies are unchecked. So these values are this method's, and aren't known to be a real contact's.", "properties": {}}, "notes": ["with one cell, the barrier is that of the arrangement found, and another search could give a different one", "arsenic's chemical potential is against its layers as r²SCAN relaxed them, which lie much further apart than in grey arsenic", "every interface is clean and at 0 K; the search lets the outer 3 to 4 Å of each crystal mix, which for a reactive metal can take up most or all of the contact, as that may be only 11 Å thick", "the search is short and can miss the lowest arrangement, and the barriers have no image lowering or band bending", "the k-mesh is shifted to leave out the zone's centre, so states at a band's very edge aren't sampled; a negative barrier means that the Fermi level lies in the band, and its size is rough", "VASP supplied the band edges' small steps from the k-mesh to the true extrema, and the spin–orbit shift"], "electron_barrier_eV": 0.83, "hole_barrier_eV": 0.4, "hse06_band_gap_eV": 1.23, "interface_energy_J_per_m2": 0.41, "interface_energy_with_no_reservoir_J_per_m2": 1.1, "values_are": "means over the cells", "cells_without_a_result": 0, "barrier_standard_error_eV": 0.14, "barrier_standard_error_is": "from the 0.14 eV by which such a contact's cells usually scatter", "chemical_potentials_against_the_elements_eV": {"Ga": -0.45, "As": -0.45, "Zr": -1.61, "Ir": -0.54}, "cells": [{"contact_face": "(110)", "contact_strains_percent": [1.4, 1.4], "area_angstrom2": 45.5, "formula": "As22Ga26Ir26Zr10", "electron_barrier_eV": 0.83, "hole_barrier_eV": 0.4, "interface_energy_J_per_m2": 0.41, "k_mesh": [4, 4, 1], "largest_force_eV_per_angstrom": 0.046, "relaxation_settled": true, "thickest_mixed_layer_angstrom": 0.0, "contact_atoms": 36, "contact_atoms_over_3.6_angstrom_from_the_semiconductors": 20, "structure_from_the_learned_potential": {"lattice_angstrom": [[4.01, 5.671, 0.0], [-4.01, 5.671, 0.0], [-0.015, -0.002, 36.109]], "species": ["Zr", "Zr", "Ir", "Ir", "Ir", "Ir", "Ir", "Ir", "Zr", "Zr", "Ir", "Ir", "Ga", "Ga", "Ga", "Ga", "As", "As", "Ga", "Ga", "As", "As", "Ga", "As", "Ga", "As", "Ga", "As", "Ga", "As", "Ga", "As", "Ga", "As", "Ga", "As", "Ga", "As", "Ga", "As", "Ga", "As", "Ga", "As", "Ga", "As", "Ga", "As", "Ga", "As", "As", "As", "Ga", "Ga", "As", "As", "Ga", "Ga", "Ga", "Ga", "Ir", "Ir", "Zr", "Zr", "Ir", "Ir", "Ir", "Ir", "Ir", "Ir", "Zr", "Zr", "Ir", "Ir", "Ir", "Ir", "Zr", "Zr", "Ir", "Ir", "Ir", "Ir", "Ir", "Ir"], "cartesian_positions_angstrom": [[0.012, 10.084, -15.31], [0.012, 4.413, -15.31], [0.014, 1.581, -15.261], [0.014, 7.251, -15.261], [-1.994, 8.633, -13.906], [2.016, 8.633, -13.906], [-1.993, 5.817, -13.892], [2.017, 5.817, -13.892], [0.013, 1.542, -12.534], [0.013, 7.213, -12.534], [0.011, 10.082, -12.469], [0.011, 4.411, -12.469], [2.016, 3.538, -11.412], [-1.993, 3.537, -11.412], [0.004, 11.126, -10.182], [0.004, 5.456, -10.182], [-2.001, 7.095, -10.045], [2.008, 7.095, -10.045], [2.007, 8.493, -8.018], [-2.002, 8.493, -8.018], [0.003, 9.922, -8.028], [0.003, 4.251, -8.028], [0.0, 0.0, -6.015], [-2.005, 7.088, -6.015], [0.0, 5.671, -6.015], [2.005, 7.088, -6.015], [2.005, 2.835, -4.01], [0.0, 9.924, -4.01], [-2.005, 2.835, -4.01], [0.0, 4.253, -4.01], [-4.01, 5.671, -2.005], [-2.005, 7.088, -2.005], [0.0, 5.671, -2.005], [2.005, 7.088, -2.005], [2.005, 2.835, 0.0], [0.0, 9.924, 0.0], [-2.005, 2.835, 0.0], [0.0, 4.253, 0.0], [0.0, 0.0, 2.005], [-2.005, 7.088, 2.005], [0.0, 5.671, 2.005], [2.005, 7.088, 2.005], [-2.005, 8.506, 4.01], [0.0, 9.924, 4.01], [-2.005, 2.835, 4.01], [0.0, 4.253, 4.01], [0.0, 0.0, 6.015], [-2.005, 7.088, 6.015], [0.0, 5.671, 6.015], [2.005, 7.088, 6.015], [-0.0, 4.248, 8.024], [-0.0, 9.919, 8.024], [-2.005, 8.491, 8.02], [2.005, 8.491, 8.02], [-2.008, 7.091, 10.048], [2.001, 7.091, 10.048], [-0.002, 11.123, 10.175], [-0.002, 5.452, 10.175], [2.005, 3.536, 11.409], [-2.005, 3.536, 11.409], [-0.001, 10.08, 12.461], [-0.001, 4.41, 12.461], [0.0, 7.213, 12.525], [-0.0, 1.542, 12.525], [2.004, 5.817, 13.889], [-2.006, 5.817, 13.889], [2.003, 8.629, 13.906], [-2.007, 8.629, 13.906], [0.001, 7.248, 15.256], [0.001, 1.577, 15.256], [-0.002, 10.081, 15.304], [-0.002, 4.41, 15.304], [2.003, 5.83, 16.663], [-2.006, 5.83, 16.663], [-2.006, 8.656, 16.675], [2.003, 8.656, 16.675], [-0.004, 1.57, 18.052], [-0.004, 7.241, 18.052], [-0.0, 4.404, 18.052], [-0.0, 10.074, 18.052], [-2.007, 8.654, 19.431], [2.003, 8.654, 19.431], [-2.007, 5.833, 19.443], [2.003, 5.833, 19.443]]}, "structure_relaxed_in_r2scan": {"lattice_angstrom": [[4.01, 5.671, 0.0], [-4.01, 5.671, 0.0], [-0.011, -0.001, 36.117]], "species": ["Zr", "Zr", "Ir", "Ir", "Ir", "Ir", "Ir", "Ir", "Zr", "Zr", "Ir", "Ir", "Ga", "Ga", "Ga", "Ga", "As", "As", "Ga", "Ga", "As", "As", "Ga", "As", "Ga", "As", "Ga", "As", "Ga", "As", "Ga", "As", "Ga", "As", "Ga", "As", "Ga", "As", "Ga", "As", "Ga", "As", "Ga", "As", "Ga", "As", "Ga", "As", "Ga", "As", "As", "As", "Ga", "Ga", "As", "As", "Ga", "Ga", "Ga", "Ga", "Ir", "Ir", "Zr", "Zr", "Ir", "Ir", "Ir", "Ir", "Ir", "Ir", "Zr", "Zr", "Ir", "Ir", "Ir", "Ir", "Zr", "Zr", "Ir", "Ir", "Ir", "Ir", "Ir", "Ir"], "cartesian_positions_angstrom": [[0.01, 10.083, -15.3], [0.01, 4.412, -15.3], [0.01, 1.58, -15.266], [0.01, 7.251, -15.266], [-1.996, 8.624, -13.918], [2.014, 8.624, -13.918], [-1.996, 5.812, -13.902], [2.014, 5.812, -13.902], [0.009, 1.54, -12.528], [0.009, 7.21, -12.528], [0.009, 10.094, -12.477], [0.009, 4.423, -12.477], [2.013, 3.53, -11.423], [-1.996, 3.53, -11.423], [0.004, 11.097, -10.176], [0.004, 5.426, -10.176], [-2.0, 7.093, -10.044], [2.01, 7.093, -10.044], [2.007, 8.489, -8.016], [-2.002, 8.489, -8.016], [0.003, 9.922, -8.01], [0.003, 4.251, -8.01], [0.0, 0.0, -6.015], [-2.005, 7.088, -6.015], [0.0, 5.671, -6.015], [2.005, 7.088, -6.015], [2.005, 2.835, -4.01], [0.0, 9.924, -4.01], [-2.005, 2.835, -4.01], [0.0, 4.253, -4.01], [-4.01, 5.671, -2.005], [-2.005, 7.088, -2.005], [0.0, 5.671, -2.005], [2.005, 7.088, -2.005], [2.005, 2.835, 0.0], [0.0, 9.924, 0.0], [-2.005, 2.835, 0.0], [0.0, 4.253, 0.0], [0.0, 0.0, 2.005], [-2.005, 7.088, 2.005], [0.0, 5.671, 2.005], [2.005, 7.088, 2.005], [-2.005, 8.506, 4.01], [0.0, 9.924, 4.01], [-2.005, 2.835, 4.01], [0.0, 4.253, 4.01], [0.0, 0.0, 6.015], [-2.005, 7.088, 6.015], [0.0, 5.671, 6.015], [2.005, 7.088, 6.015], [-0.0, 4.25, 8.009], [-0.0, 9.921, 8.009], [-2.005, 8.488, 8.016], [2.004, 8.488, 8.016], [-2.006, 7.091, 10.043], [2.004, 7.091, 10.043], [-0.001, 11.095, 10.175], [-0.001, 5.424, 10.175], [2.004, 3.528, 11.422], [-2.006, 3.529, 11.422], [-0.001, 10.092, 12.474], [-0.001, 4.422, 12.474], [-0.001, 7.209, 12.525], [-0.001, 1.538, 12.525], [2.004, 5.811, 13.902], [-2.006, 5.811, 13.902], [2.004, 8.623, 13.916], [-2.006, 8.623, 13.916], [-0.001, 7.249, 15.264], [-0.001, 1.578, 15.264], [-0.001, 10.082, 15.298], [-0.001, 4.411, 15.298], [2.004, 5.821, 16.661], [-2.006, 5.821, 16.661], [-2.006, 8.667, 16.671], [2.004, 8.667, 16.671], [-0.001, 1.565, 18.058], [-0.001, 7.236, 18.058], [-0.001, 4.399, 18.058], [-0.001, 10.07, 18.058], [-2.006, 8.667, 19.444], [2.004, 8.667, 19.444], [-2.006, 5.821, 19.454], [2.004, 5.821, 19.454]]}}], "notes_on_the_results": {"notes": ["the search could add or remove atoms at the chemical potentials given, as if from a reservoir, and the interface energy includes what that gained; had the two crystals been their only source, with pure elements left over, the same cells would give 1.10 J/m², or less if those elements reacted in turn", "the calculated gap is 0.2 to 0.4 eV narrower than the measured one"]}, "run_times": ["structure search with the learned potential PET-MAD, 3 runs (84 to 188 atoms): 499 to 829 s each on 16 vCPUs (Intel Xeon).", "r²SCAN relaxation in our DFT code (84 atoms): 44 s on 16 vCPUs (AMD EPYC).", "r²SCAN single point in our DFT code (84 atoms): 473 s on 16 vCPUs (Intel Xeon)."]}